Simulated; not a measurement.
{"formula": "MgWF6", "space_group": "R-3", "property": "band gap and magnetic moments under pressure", "method": {"name": "r²SCAN+U (U = 3 eV on W), from cells of slightly less and more volume with the shape and atoms relaxed, at 0 K", "program": "dft", "known_error": "In our tests of r²SCAN on nine mostly stiff crystals without moments, the gap's dE/d ln V was on average 1.0 eV from the measured one and its dE/dP 7 meV per GPa, though a soft crystal's error per GPa can be many times that, and those tests say nothing of a magnet's slopes."}, "notes": ["The slopes leave out spin–orbit coupling, which can change them.", "The remaining notes are on the crystal's structure and ground state.", "The gap in r²SCAN+U may be too narrow, but a U on Mo or W can also open a gap in a crystal that is really a metal.", "The magnetic orders were compared without spin–orbit coupling, which is strong on W, and can change which is lowest.", "r²SCAN+U can choose the wrong magnetic order, or give one to a crystal that really has none."], "caution": "Some of these results are doubtful; see the notes after them.", "structure": {"cell": {"a": 5.142, "c": 14.021}, "sites": [["Mg", "3a", 0, 0, 0], ["W", "3b", 0, 0, 0.5], ["F", "18f", 0.003, 0.3874, 0.2512]], "relaxed_in": "r²SCAN+U (U = 3 eV on W)", "starting_structure": "a calculated one from the Materials Project"}, "values": {"gap_slope_with_pressure_meV_per_GPa": 11.2, "gap_slope_with_log_volume_eV": -0.19, "least_direct_gap_slope_with_log_volume_eV": 0.06, "log_moment_slope_with_log_volume": 0.0, "hydrostatic_bulk_modulus_GPa": 17.1}, "ground_state": {"method": "r²SCAN+U", "program": "dft", "energy_above_hull_meV_per_atom": 0, "band_gap_eV": 2.34, "band_gap_with_spin_orbit_eV": 2.25, "magnetic_order": "ferromagnetic", "kind_of_order_is_decided_in_this_method": false}, "notes_on_the_results": {"notes": ["With 2% less and more volume (steps of 0.02 in ln V), and the shape and atoms relaxed, in the same magnetic order, the pressure changes by +0.37 and −0.32 GPa, which is a bulk modulus of 17.1 GPa. Each 1% of volume changes a by 0.54% and c by −0.07%.", "The r²SCAN+U gap changes by +1 meV when squeezed and by −6 meV when stretched, so dE/d ln V is −0.19 eV and dE/dP is 11.2 meV per GPa. The two sides differ, so that slope is rough.", "The least direct gap changes by −1 meV when squeezed and by +1 meV when stretched, so its dE/d ln V is 0.06 eV and its dE/dP is −3.7 meV per GPa.", "The integral of the spin density's size, which is 0.26 μB per atom, changes by 0.00% when squeezed and by 0.00% when stretched, so d ln m/d ln V is 0.00. The net moment doesn't change.", "A slope of under 1 eV in the volume is within the method's error, so even its sign is unsure.", "The remaining notes are on the crystal's structure and ground state.", "The magnetic order is undecided, since the lowest states are too close to rank with confidence."]}, "run_times": {"this_property": ["r²SCAN+U relaxation in a fixed cell, 5 runs (8 atoms, 432 k-points, spin-polarised): from 8 s (1 step) to 14 s (4 steps) on 16 vCPUs, summing to 56 s.", "r²SCAN+U single point with band energies, 3 runs (8 atoms, 432 k-points, spin-polarised): from 7 s (bands at 51 k-points) to 10 s (bands at 40 k-points) on 16 vCPUs (AMD EPYC), summing to 26 s.", "Together these used 22 vCPU-minutes."]}}